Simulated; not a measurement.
{"series": "Capture at the levels of Zr_C in diamond", "what_changes": "the charge", "about": "These values are gathered from the members' own records, and the series may have further members that aren't given here. A pair of members is compared in the methods that have both. The methods disagree on it if two put it in opposite orders, each by more than any stated margin, and it's otherwise too close to tell if one is within that margin. Signs are counted likewise. A percentage is null where the mean size is within the margin. Agreement between methods doesn't show that they're right.", "quantities": [{"quantity": "the level above the valence band, in eV", "methods_and_checks": ["DFT, in supercells of 120 to 224 sites, with the screened hybrid HSE06, r²SCAN with 1/ε∞ of exact exchange (DD-r²SCAN), the middle-range hybrid HISS and plain r²SCAN. Each has its own band edges and its own curves, along the line between the two charges' minima. A small v is a vacancy. HSE06's levels passed their lab check, missing 55 measured ones, mostly in Si, Ge and GaN, by 0.13 eV on average (10% of the gap), while HISS's and r²SCAN's failed it. HSE06's differences within a host missed by 0.14 eV, nearly their own mean size, its only three in oxides were about 0.4 eV too shallow, and no gate oxide or silicon nitride was checked."], "members": [{"member": "(+1/0)", "HSE06": 0.47, "DD-r²SCAN": 0.62, "HISS": 0.76, "r²SCAN": 0.12}, {"member": "(0/-1)", "HSE06": 4.86, "DD-r²SCAN": 4.97, "HISS": 5.34, "r²SCAN": 4.23}], "agreement": {"margin": 0.03, "all methods": {"on_each_member's_sign": {"agree": 2, "disagree": 0}, "on_each_pair's_order": {"agree": 1, "disagree": 0}}, "DD-r²SCAN against HSE06": {"on_each_member's_sign": {"agree": 2, "disagree": 0}, "on_each_pair's_order": {"agree": 1, "disagree": 0}, "mean_difference": 0.13, "mean_absolute_difference_as_percent_of_the_mean_size": 4.9, "mean_absolute_difference_in_changes_between_members_as_percent_of_their_mean_size": 0.9}, "HISS against HSE06": {"on_each_member's_sign": {"agree": 2, "disagree": 0}, "on_each_pair's_order": {"agree": 1, "disagree": 0}, "mean_difference": 0.385, "mean_absolute_difference_as_percent_of_the_mean_size": 14.4, "mean_absolute_difference_in_changes_between_members_as_percent_of_their_mean_size": 4.3}, "r²SCAN against HSE06": {"on_each_member's_sign": {"agree": 2, "disagree": 0}, "on_each_pair's_order": {"agree": 1, "disagree": 0}, "mean_difference": -0.49, "mean_absolute_difference_as_percent_of_the_mean_size": 18.4, "mean_absolute_difference_in_changes_between_members_as_percent_of_their_mean_size": 6.4}}}, {"quantity": "the mean of the two charges' relaxation energies, in eV", "methods_and_checks": ["DFT, in supercells of 120 to 224 sites, with the screened hybrid HSE06, r²SCAN with 1/ε∞ of exact exchange (DD-r²SCAN), the middle-range hybrid HISS and plain r²SCAN. Each has its own band edges and its own curves, along the line between the two charges' minima. A small v is a vacancy. These missed their lab check: 20 in HSE06, mostly in GaN, were too large by 0.17 eV on average (53% of their mean), as an offset and not a factor, though changes within a host were good to 28%."], "members": [{"member": "(+1/0)", "HSE06": 0.3, "DD-r²SCAN": 0.26, "HISS": 0.3, "r²SCAN": 0.24}, {"member": "(0/-1)", "note": "r²SCAN's rests on an extended curve.", "HSE06": 0.39, "DD-r²SCAN": 0.37, "HISS": 0.41, "r²SCAN": 0.31}], "agreement": {"margin": 0.03, "all methods": {"on_each_member's_sign": {"agree": 2, "disagree": 0}, "on_each_pair's_order": {"agree": 1, "disagree": 0}}, "DD-r²SCAN against HSE06": {"on_each_member's_sign": {"agree": 2, "disagree": 0}, "on_each_pair's_order": {"agree": 1, "disagree": 0}, "mean_difference": -0.03, "mean_absolute_difference_as_percent_of_the_mean_size": 8.7, "mean_absolute_difference_in_changes_between_members_as_percent_of_their_mean_size": 22.2}, "HISS against HSE06": {"on_each_member's_sign": {"agree": 2, "disagree": 0}, "on_each_pair's_order": {"agree": 1, "disagree": 0}, "mean_difference": 0.01, "mean_absolute_difference_as_percent_of_the_mean_size": 2.9, "mean_absolute_difference_in_changes_between_members_as_percent_of_their_mean_size": 22.2}, "r²SCAN against HSE06": {"on_each_member's_sign": {"agree": 2, "disagree": 0}, "on_each_pair's_order": {"agree": 1, "disagree": 0}, "mean_difference": -0.07, "mean_absolute_difference_as_percent_of_the_mean_size": 20.3, "mean_absolute_difference_in_changes_between_members_as_percent_of_their_mean_size": 22.2}}}]}